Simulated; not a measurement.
{"formula": "Cs2Rb2P2O7", "space_group": "C2/m", "property": "refractive index and optical absorption", "method": {"name": "r²SCAN by independent particles, moved to HSE06's gap, without excitons, local fields, phonons or spin–orbit coupling", "program": "dft", "known_error": "In our tests on 54 crystals with direct gaps over 1.2 eV, it missed the refractive index measured below the gap by 3% on average, while Abbe numbers were about a quarter too high, and absorption near the edge was often only half the measured."}, "notes": ["The onsets share the error of HSE06's gap. In our tests on 19 crystals other than halides to which it gave over 6 eV, HSE06 missed the measured gap, mostly an edge of absorption, by 0.65 eV on average, and was usually too narrow.", "The remaining notes are on the crystal's structure and ground state.", "The gap in r²SCAN is typically 20 to 30% too narrow, by our tests."], "values": {"refractive_index_at_long_wavelengths": 1.6, "electronic_permittivity": 2.56, "refractive_index_at_589_nm": 1.61, "refractive_index_at_589_nm_by_polarisation": {"nearly perpendicular to the ab plane": 1.61, "along b": 1.61, "at 8° from a": 1.62}, "birefringence_at_long_wavelengths": 0.011, "birefringence_at_589_nm": 0.011, "abbe_number": 71, "onset_of_direct_absorption_at_1_per_μm_eV": 7.52, "onset_above_band_gap_eV": 1.2, "onset_of_direct_absorption_at_10_per_μm_eV": 7.99, "direct_absorption_at_589_nm_per_μm": 0, "efficiency_of_an_ideal_solar_cell_0.5_μm_thick_by_direct_absorption_percent": 0.0}, "structure": {"cell": {"a": 10.681, "b": 6.387, "c": 7.491, "beta": 105.29}, "sites": [["Cs", "4i", 0.3195, 0, 0.2929], ["Rb", "2a", 0, 0, 0], ["Rb", "2c", 0, 0, 0.5], ["P", "4i", 0.3831, 0, 0.8066], ["O", "2b", 0, 0.5, 0], ["O", "4i", 0.2546, 0, 0.8569], ["O", "8j", 0.0929, 0.3016, 0.2932]], "relaxed_in": "r²SCAN", "starting_structure": "a calculated one from the Open Quantum Materials Database"}, "ground_state": {"method": "r²SCAN", "program": "dft", "energy_above_hull_meV_per_atom": 1, "magnetic_order": "none"}, "notes_on_the_results": {"notes": ["Every transition is moved up by 1.00 eV, which makes the least direct gap 6.32 eV, as in HSE06. That is also its band gap.", "The transition across r²SCAN's least direct gap, at Γ, is weak: its Kane energy 2|p|²/m is 0.05 eV, as a mean over polarisations. The first transition at that point whose mean Kane energy is 1 eV or more lies 1.53 eV higher.", "Direct absorption that is under 1 per μm, but can still matter in a thick piece, begins at the least direct gap of 6.32 eV.", "Some polarisation reaches 1 per μm at 7.17 eV, and at 7.68 eV all of them do, a spread of 0.51 eV. The first polarisation lies along b and the last nearly perpendicular to the bc plane, 90° apart.", "Up to 13 eV, the mean ε₂, smoothed by 0.1 eV, has a peak of 2.5 at 10.0 eV."]}, "run_times": {"this_property": ["HSE06 single point with band energies (13 atoms, 3×3×3 k-mesh, bands at 5 k-points): 13 s on 16 vCPUs (AMD EPYC).", "r²SCAN single point with independent-particle optics (13 atoms, 72 k-points, 36-point k-mesh for the optics, 93 bands, k·p interpolation between the k-points): 40 s on 4 vCPUs (AMD EPYC).", "r²SCAN single point with independent-particle optics (13 atoms, 72 k-points, 1 k-point for the optics, 29 empty bands): 18 s on 4 vCPUs (AMD EPYC).", "Together these used 7.3 vCPU-minutes."]}}